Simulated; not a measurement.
{"fragment": "Al(CH3CH(CH2)CH3)3", "formula": "AlC12H27", "covered_by": "iPr-amd*, 2 in the cell, or 1.2 a nm²", "abbreviations": {"CH3CH(CH2)CH3": "isobutyl, C4H9", "iPr-amd": "N,N'-diisopropylacetamidinate, C8H17N2"}, "face": "NiAl(110)", "about": "Part of a network of reactions for the thermal atomic layer deposition of NiAl on itself. The slab was cut from the crystal at rev-vdW-DF2's lattice (a = 2.881 Å), and is 6.2 Å thick, with its lowest 50% of atoms held and Al and Ni outermost. In rev-vdW-DF2 it had the lowest surface energy of 8 endings of 5 low-index faces that aren't polar, each in its smallest cell, at chemical potentials midway between those of the film's equilibria with its two neighbouring solids. In rev-vdW-DF2's tests of this slab with Cl, CO and an adatom, a finer k-mesh than the energies' moved an energy of adsorption by up to 0.02 eV (1.2%), a wider cell (where the site was the same) by 0.01 eV (1.1%), and more held layers by 0.04 eV (2.9%), where the percentages are of those energies' mean size.", "method": "Plane-wave PAW DFT in our DFT code. rev-vdW-DF2 made the structures and vibrations, from starts that learned potentials proposed, and r²SCAN+rVV10, optB88-vdW and RPBE are single points on those structures. optB88-vdW is close kin to rev-vdW-DF2, so their agreement shows little. RPBE has no dispersion, so it binds large fragments too weakly, to the slab and to each other. A star marks what is adsorbed. Energies are electronic, with no zero-point energy unless they say so. PET-MAD ran with D3 dispersion. The slab is Al56Ni56, with its lowest 56 atoms held, in a cell of 1.64 nm² by 30 Å, with a dipole correction. Its k-mesh is 2×2 shifted for structures and 3×3 for energies, which are extrapolated from a Gaussian smearing of 0.2 eV. Each energy had a search for lower electronic states. rev-vdW-DF2's also tested for a magnet, and the other methods have spin only where it found one. In a bond or a structure the slab's atoms are marked (s) and the layer's (l), and z is from the slab's highest atom under the layer alone. Atoms count as bonded within 1.22 times the sum of their covalent radii plus 0.1 Å, and hollows of different stacking aren't told apart. Wavenumbers are with the slab held still, so by the reduced mass the stretch of a bond to one of its atoms is too low, by up to about half where that atom is much the lighter. The layer is held still too, so the stretch of a heavy atom's bond to one of its light atoms can be several times too low. The layer's copies are spectators, and whatever the equation names is added to them. Every structure has that same count, which stay whole on the slab but are arranged anew, and its energy is taken against the layer alone, as its own search arranged it, which needn't be the lowest way. What is added can squeeze the spectators into the rest of a small cell, which can cost more than on a wide face at this coverage. Only a metal atom that is added, bare or in a complex, may bond to spectators, and not if one of its ligands is their like. Any other bond to one counts as another species, and so as another step. Whether such a layer would form, or last at a process's temperature, isn't tested here.", "the_layer_alone_in_rev-vdW-DF2": {"copies_by_their_bonds": {"N to 1 Al (×2)": 2}}, "known_errors": ["Against 9 binding energies of H, O and small molecules on Ru, Rh and Ir, derived from measurements, the mean absolute error was 0.33 eV (29% of the mean size) in rev-vdW-DF2, 0.49 (43%) in r²SCAN+rVV10, 0.33 (29%) in optB88-vdW and 0.29 (25%) in RPBE. In rev-vdW-DF2, all of them were too strong. RPBE's error is mostly that of NH₃ and two alkanes, which it binds too weakly or not at all. In rev-vdW-DF2, 7 differences between them of over 0.2 eV (0.61 on average) were 25% off, and 100% had the right sign. So rev-vdW-DF2 missed our pass mark (0.2 eV and 25%, with differences under 50% off and 85% right in sign). Trends between faces are barely tested. No measured case had a halogen, a precursor or a large ligand, or was on Mo or a compound.", "In all 26 whole reactions that were checked against tabulated enthalpies (of metal halides, carbonyls and RuO₄), all four methods put the way from the gaseous precursor to the film too far uphill, by a mean 1.6 to 1.9 eV a molecule (47% to 57% of the mean size). Their spread doesn't show this error, and how it's shared among the steps is unknown.", "That check is of clean faces. Among spectators only two values were checked, water's binding among O on Ru and CO's barrier to burning among O on Rh (with 0.44 of a layer, against the measured 0.5), and the mean absolute error was 0.18 eV (20% of the mean size) in rev-vdW-DF2, 0.33 (37%) in r²SCAN+rVV10, 0.18 (21%) in optB88-vdW and 0.27 (30%) in RPBE. These are too few for a pass.", "A lower arrangement may exist. A fragment that is no step's reactant has seldom had such a start.", "Of 161 random states and tops on covered faces, a search twice as long from another seed found one lower by over 0.1 eV for 29 (18%), by 1.12 eV at most, and only a higher one for 25. It found one for 1 of the 2 that had none.", "In 14 random cases with no spin in the narrower cells, VASP's r²SCAN+rVV10 gave the saddles' heights over their two ends within 0.008 eV of this program's on average (1.0% of their mean size), and 0.04 eV at worst."], "search": "The learned potential PET-MAD relaxed 56 starts, and then 48 changes to the lowest. The starts brought the free molecule down onto the layer or into a hole in it, or took its poses from the clean face, so a lower form may lie behind a barrier. One more had DFT's state on the clean face, held while the spectators settled. Some were set aside, as it broke up (11 starts); a spectator broke up (1 start). Another learned potential relaxed the lowest again. DFT relaxed 6 of the proposed structures.", "reaction": "Al(CH3CH(CH2)CH3)3(g) → Al(CH3CH(CH2)CH3)3*", "its_energy_eV": {"covered": {"rev-vdW-DF2": -0.55, "r²SCAN+rVV10": -0.65, "optB88-vdW": -0.85, "RPBE": 1.03, "range": "1.88 eV, 244% of their mean size (0.30 eV without RPBE)", "signs": "differ, but only by RPBE's"}, "clean": {"rev-vdW-DF2": -1.25, "r²SCAN+rVV10": -1.38, "optB88-vdW": -1.36, "RPBE": 0.62}}, "rise_from_the_clean_face_eV": {"rev-vdW-DF2": 0.7, "r²SCAN+rVV10": 0.73, "optB88-vdW": 0.51, "RPBE": 0.41, "range": "0.32 eV, 54% of their mean size (0.22 eV without RPBE)", "signs": "agree"}, "entrance": {"about": "A rough estimate of what it costs to get through the layer. PET-MAD pressed the molecule through the layer onto the slab and lifted it off in several ways, and DFT relaxed only the highest point of the lowest one or two, with the height of its centre held and springs that keep its bonds from stretching far, which can raise it. A point whose layer then moved by over 0.8 Å is passed over, so the easiest way in may be lower. It lay 2.4 Å from the slab. That is no saddle, it includes any rearranging of the layer, and the factor has no entropy. In rev-vdW-DF2 it takes 1.3 eV/Å to hold it there, so it's on a steep slope, and the top lies elsewhere. The layer moved by up to 0.3 Å in that relaxation, so a point further in may lie higher.", "above_the_free_molecule_eV": {"r²SCAN+rVV10": 0.81, "optB88-vdW": 0.98, "RPBE": 5.32, "signs": "agree"}, "°C": [200, 300, 400], "log10_Boltzmann_factor": {"rev-vdW-DF2": [-13.1, -10.8, -9.2], "r²SCAN+rVV10": [-8.6, -7.1, -6.0], "optB88-vdW": [-10.5, -8.6, -7.4], "RPBE": [-56.7, -46.8, -39.8], "range": [48.1, 39.7, 33.8], "range_without_RPBE": [4.5, 3.7, 3.2]}}, "in_rev-vdW-DF2": {"bonded": "it lies clear of the slab", "bonded_on_the_clean_face": "Al to 2 Al and 2 Ni; C to 1 Al", "bonds_to_the_slab_Å": "none, and the nearest contact is 3.15 Å", "own_bonds_Å": {"Al1–C2": 1.98, "C2–C5": 1.54, "C5–C7": 1.53, "C5–C11": 1.53, "Al1–C15": 1.99, "C15–C18": 1.54, "C18–C20": 1.53, "C18–C24": 1.53, "Al1–C28": 2.0, "C28–C31": 1.54, "C31–C33": 1.53, "C31–C37": 1.53}, "bader_charge_e": -0.05, "bader_charges_e": {"Al1": 2.21, "C2": -0.68, "C5": 0.09, "C7": 0.01, "C11": 0.02, "C15": -0.68, "C18": 0.09, "C20": 0.02, "C24": 0.0, "C28": -0.67, "C31": 0.09, "C33": 0.02, "C37": 0.03}, "work_function_eV": {"the_layer_alone": 3.48, "with_it": 3.58}, "wavenumbers_cm-1": "21 26 32 39 41 49 52 65 70 80 82 89 93 100 118 165 200 221 242 255 265 277 284 297 316 339 351 367 373 378 404 447 478 529 568 608 643 654 703 788 791 808 891 894 896 924 935 936 940 942 945 989 994 997 1009 1012 1052 1143 1153 1153 1156 1157 1161 1182 1187 1189 1287 1294 1299 1304 1317 1320 1340 1343 1350 1360 1360 1368 1383 1393 1397 1420 1426 1429 1433 1434 1441 1442 1444 1447 1448 1452 1458 2863 2864 2868 2869 2880 2892 2895 2897 2906 2910 2917 2924 2928 2930 2937 2951 2970 2973 2981 2982 2986 2986 2991 2993 2995 3001 3003", "to_the_nearest_spectators_Å": ["H17–H(l) 2.23", "Al1–C(l) 3.73"], "structure_Å": "Al1 0.00 0.00 5.98; C2 -0.96 -1.73 5.89; H3 -0.28 -2.52 5.51; H4 -1.12 -2.00 6.96; C5 -2.31 -1.82 5.14; H6 -2.95 -0.99 5.48; C7 -2.11 -1.69 3.63; H8 -1.62 -0.74 3.36; H9 -1.49 -2.52 3.25; H10 -3.07 -1.72 3.09; C11 -3.04 -3.13 5.46; H12 -2.44 -4.00 5.12; H13 -3.21 -3.25 6.54; H14 -4.02 -3.18 4.96; C15 -1.01 1.68 5.63; H16 -1.20 2.20 6.59; H17 -2.01 1.35 5.28; C18 -0.42 2.66 4.60; H19 -1.20 3.38 4.30; C20 0.74 3.48 5.18; H21 1.59 2.83 5.45; H22 1.10 4.21 4.44; H23 0.43 4.03 6.08; C24 0.04 1.92 3.34; H25 0.46 2.60 2.58; H26 0.83 1.19 3.59; H27 -0.78 1.37 2.85; C28 1.89 -0.08 6.62; H29 2.22 -1.12 6.48; H30 2.55 0.54 5.99; C31 2.11 0.30 8.11; H32 3.14 0.04 8.39; C33 1.17 -0.50 9.02; H34 0.12 -0.22 8.84; H35 1.38 -0.30 10.08; H36 1.27 -1.58 8.85; C37 1.93 1.80 8.35; H38 2.62 2.39 7.72; H39 0.91 2.13 8.11; H40 2.13 2.06 9.40; H(l) -2.99 1.60 3.29; C(l) 1.88 -1.56 3.15"}, "notes": ["Al(CH3CH(CH2)CH3)3* is bound differently on the clean face (Al to 2 Al and 2 Ni; C to 1 Al), so the two faces' values are of unlike states."], "doubts": ["Some of these results are doubtful; see the notes after them."], "notes_on_the_results": {"doubts": ["On PET-MAD 12 of 56 starts of Al(CH3CH(CH2)CH3)3* broke up, so it may split where it reaches the slab, as most of those starts put it in a ready hole in the layer. Its state is only the lowest that stayed whole.", "In rev-vdW-DF2 3 of 5 starts of Al(CH3CH(CH2)CH3)3* on the clean face didn't stay as they were. The lowest of those became Al(CH3CH(CH2)CH3)2* + CH3CH(CH2)CH3*, 0.05 eV below the given state, which may be short-lived."]}, "run_times": ["a search for a fragment's layers with the learned potential PET-MAD (274 atoms): 4,321 s on 16 vCPUs (AMD EPYC).", "anneals by molecular dynamics, and relaxations with a learned potential, and not DFT (166 atoms): 145 s on one shared H100.", "relaxations with a learned potential, and not DFT, 2 runs (166 to 206 atoms): 2 to 3 s each on one shared H100.", "rev-vdW-DF2 relaxation of a slab in our DFT code, 10 runs (166 to 206 atoms): 204 to 1,444 s each on 16 vCPUs (AMD EPYC, Intel Xeon).", "rev-vdW-DF2 single point on a slab in our DFT code, with a search for lower electronic states, 4 runs (166 atoms): 107 to 768 s each on 16 vCPUs (AMD EPYC, Intel Xeon).", "a search for a fragment's poses with the learned potential PET-MAD (152 atoms): 2,747 s on 16 vCPUs (AMD EPYC).", "a search for a fragment's poses among spectators with the learned potential PET-MAD (206 atoms): 4,387 s on 16 vCPUs (Intel Xeon).", "a search for spectators' places around a held fragment with the learned potential PET-MAD (206 atoms): 501 s on 16 vCPUs (Intel Xeon).", "r²SCAN+rVV10 single point on a slab in our DFT code, with a search for lower electronic states, 2 runs (166 atoms): 381 to 718 s each on 16 vCPUs (AMD EPYC, Intel Xeon).", "optB88-vdW single point on a slab in our DFT code, with a search for lower electronic states, 2 runs (166 atoms): 131 to 197 s each on 16 vCPUs (AMD EPYC, Intel Xeon).", "RPBE single point on a slab in our DFT code, with a search for lower electronic states, 2 runs (166 atoms): 178 to 350 s each on 16 vCPUs (Intel Xeon).", "rev-vdW-DF2 single point on a slab in our DFT code, with a search for lower electronic states, 3 runs (166 to 206 atoms): 320 to 454 s each on 32 vCPUs (AMD EPYC, Intel Xeon).", "rev-vdW-DF2 force constants of an adsorbate by finite differences in our DFT code, 7 runs (206 atoms): 1,083 to 2,116 s each on 16 vCPUs (AMD EPYC, Intel Xeon).", "r²SCAN+rVV10 single point on a slab in our DFT code, with a search for lower electronic states, 2 runs (206 atoms): 269 to 588 s each on 32 vCPUs (AMD EPYC, Intel Xeon).", "optB88-vdW single point on a slab in our DFT code, with a search for lower electronic states, 2 runs (206 atoms): 59 to 103 s each on 32 vCPUs (AMD EPYC, Intel Xeon).", "RPBE single point on a slab in our DFT code, with a search for lower electronic states, 2 runs (206 atoms): 76 to 85 s each on 32 vCPUs (Intel Xeon).", "rev-vdW-DF2 relaxation with a molecule's height held in our DFT code, with the learned potential PET-MAD choosing the steps, 2 runs (206 atoms): 238 to 1,460 s each on 16 vCPUs (AMD EPYC, Intel Xeon).", "a run of our DFT code that needed more memory (166 atoms): 1,009 s on 16 vCPUs (Intel Xeon)."]}